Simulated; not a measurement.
{"material": "amorphous Sn₇₉In₂₁ oxide", "family": "amorphous oxide semiconductors", "design": {"base": "Sn", "second": "In", "second_percent": 21, "third": null, "third_percent": 0, "fourth": null, "fourth_percent": 0}, "nominal_atomic_percent": {"In": 7.25, "O": 65.46, "Sn": 27.29}, "method": "One cell of this glass, which learned potentials quenched from the melt and DFT then relaxed. One cell's values scatter about the glass's. Springs kept the hot anions from pairing. So fast a quench leaves more disorder than a real glass has, and the composition may really crystallise or unmix. VASP then calculated the cells in r²SCAN+rVV10 at one k-point, without spin. A cell counts as relaxed if no force is over 0.15 eV/Å. A learned potential proposes how the ions follow a strain or a field, and directions in which it slides are pinned. That can leave one cell's modulus a fifth too high. The moduli are Voigt's averages, an upper bound. Neighbours are counted within 1.32 times the cation's usual distance to its three nearest anions, and their means are over the cations. The mean bond length averages each kind of bond's median. The formation energy is from the elements' crystals and molecules, whose runs had their own cutoff and k-meshes, with no correction. The electrons' responses are plain r²SCAN's. ε∞ is from our DFT code, by perturbation theory on a 3×3×3 mesh, with the cells as VASP had relaxed them. The ions' part of κ is VASP's, with Born charges from a finite field at one k-point. The spectrum is VASP's, of independent electrons on a 3×3×3 mesh, with the empty bands raised by HSE06's shift. Tauc's line is fitted where α is 30,000 to 200,000 per cm, and no gap is given where it ends well below the cells' lowest transitions. The index is at 633 nm, from our DFT code's ε∞, with that spectrum's dispersion.", "check_against_measurements": {"summary": "Against measurements on dense films and bulk glasses of oxides and oxynitrides, this method's mean error, and its root-mean-square error in a change, were: density 1% low and 5% (45 cases); Young's modulus 18% low and 21% (29 cases); index 1% high and 3% (34 cases); dielectric constant κ 3% low and 37% (76 cases); Tauc gap 13% low and 23% (31 cases, and 1 with no value). Over amorphous materials of all sorts, they were 1% high and 2% for 50 bond lengths, and 1% high and 13% for 53 coordination numbers. No formation energy or thermal conductivity was compared. Those cases had ε∞ from VASP's finite field at one k-point, so the index and κ with our DFT code's ε∞ haven't been compared with measurements.", "properties": {"density": {"bar": "met", "least_change_taken_as_resolved": "12%"}, "Young's modulus": {"bar": "missed, with an error in a change of 21% (23% among films), against a bar of 11% and 64% for predicting no change", "least_change_taken_as_resolved": "26%"}, "refractive index": {"bar": "missed, with an error in a change of 4.1% among films, against a bar of 3.5% and 19% for predicting no change", "least_change_taken_as_resolved": "7%"}, "dielectric constant κ": {"bar": "missed, with an error in a change of 37% (45% among films), against a bar of 15% and 90% for predicting no change", "least_change_taken_as_resolved": "57%"}, "mean bond length": {"bar": "missed, with an error in a change of 2.7% among films, against a bar of 2% and 22% for predicting no change", "least_change_taken_as_resolved": "4%"}, "mean coordination number": {"bar": "missed, with an error in a change of 13% (15% among films), against a bar of 10% and 69% for predicting no change", "least_change_taken_as_resolved": "17%"}}}, "atoms_in_the_cell": {"In": 8, "O": 66, "Sn": 27}, "density_g_per_cm3": 6.534, "youngs_modulus_gpa": 129.703, "mean_coordination": 5.714, "mean_bond_length_angstrom": 2.079, "formation_energy_ev_per_atom": -1.751, "static_dielectric_constant": 14.66, "refractive_index": 2.135, "bulk_modulus_gpa": 114.805, "shear_modulus_gpa": 49.44, "electronic_dielectric_constant": 4.31, "hse06_gap_between_levels_at_gamma_ev": 2.218, "failures": [], "structure_from_the_learned_potential": {"cubic_cell_side_angstrom": 10.98, "positions_angstrom": {"In": [[4.794, 7.798, 2.763], [2.114, 0.628, 10.334], [1.754, 9.478, 7.417], [1.316, 4.18, 4.079], [0.728, 6.681, 9.612], [6.499, 4.831, 6.889], [0.923, 3.429, 0.517], [1.425, 7.019, 2.107]], "O": [[2.171, 3.511, 2.19], [8.36, 4.849, 7.979], [5.356, 4.845, 10.288], [7.797, 3.041, 3.22], [10.15, 3.87, 4.275], [10.612, 2.532, 7.376], [5.054, 8.824, 6.616], [10.949, 9.487, 6.217], [6.351, 10.83, 8.786], [2.056, 5.479, 8.494], [5.647, 1.472, 2.993], [4.905, 1.362, 5.709], [9.345, 9.304, 1.69], [2.734, 2.824, 7.546], [9.742, 7.35, 9.344], [6.953, 6.955, 8.369], [1.593, 4.76, 6.088], [6.032, 3.853, 5.103], [6.162, 1.972, 10.808], [0.756, 2.169, 9.891], [2.124, 7.784, 6.206], [2.98, 10.786, 6.304], [3.437, 3.336, 4.401], [8.029, 2.406, 6.141], [3.439, 5.95, 2.677], [10.495, 2.25, 1.797], [0.742, 6.211, 3.869], [4.315, 6.257, 5.306], [6.783, 8.657, 3.214], [8.135, 8.807, 7.124], [1.047, 2.241, 5.118], [10.599, 6.636, 6.687], [7.694, 6.274, 5.82], [4.087, 9.471, 3.785], [9.724, 10.954, 10.447], [4.547, 5.06, 7.702], [3.524, 10.105, 10.056], [10.8, 4.57, 9.514], [10.916, 4.993, 1.39], [9.281, 8.328, 4.581], [8.658, 2.251, 9.251], [2.977, 3.742, 10.602], [6.127, 6.18, 3.265], [3.924, 1.504, 9.352], [3.003, 8.608, 1.572], [2.831, 0.834, 3.76], [5.594, 10.03, 0.944], [4.987, 3.798, 2.057], [8.998, 0.321, 7.469], [8.858, 6.229, 2.437], [2.082, 8.165, 9.051], [6.935, 10.889, 5.361], [2.455, 6.414, 0.15], [8.063, 0.608, 1.788], [9.571, 0.54, 4.524], [1.119, 8.786, 3.483], [1.089, 10.871, 1.292], [0.227, 7.611, 0.53], [1.02, 10.945, 8.625], [5.101, 8.075, 9.466], [3.535, 0.92, 1.056], [4.958, 6.976, 0.771], [8.132, 5.808, 10.755], [7.484, 8.216, 0.163], [8.374, 3.503, 0.712], [6.058, 2.952, 8.022]], "Sn": [[3.413, 8.197, 10.576], [3.0, 6.064, 6.754], [7.38, 9.696, 1.618], [3.906, 5.102, 0.802], [4.829, 10.329, 5.412], [4.274, 3.444, 8.982], [3.689, 2.206, 2.568], [6.331, 8.897, 8.059], [10.091, 0.308, 1.361], [7.826, 7.041, 3.972], [0.322, 7.76, 5.134], [9.283, 7.41, 0.52], [8.863, 6.859, 7.537], [9.016, 10.042, 5.76], [2.362, 10.158, 2.733], [6.658, 1.966, 4.708], [10.03, 2.223, 5.435], [10.326, 0.999, 8.893], [7.357, 1.461, 7.932], [9.417, 4.113, 2.392], [1.012, 3.886, 7.864], [2.865, 1.767, 5.787], [5.054, 0.358, 10.544], [8.82, 4.174, 9.801], [4.766, 4.886, 3.964], [6.935, 2.32, 1.559], [6.347, 6.649, 10.304]]}}, "structure_relaxed_by_dft": {"cubic_cell_side_angstrom": 10.96, "positions_angstrom": {"In": [[4.775, 7.77, 2.769], [2.104, 0.637, 10.312], [1.76, 9.462, 7.409], [1.316, 4.173, 4.067], [0.721, 6.673, 9.581], [6.491, 4.835, 6.885], [0.923, 3.445, 0.498], [1.404, 6.982, 2.097]], "O": [[2.166, 3.497, 2.177], [8.36, 4.835, 7.959], [5.357, 4.831, 10.268], [7.782, 3.036, 3.225], [10.121, 3.877, 4.273], [10.584, 2.528, 7.359], [5.054, 8.794, 6.601], [10.927, 9.475, 6.208], [6.341, 10.802, 8.772], [2.056, 5.461, 8.486], [5.626, 1.455, 2.996], [4.914, 1.357, 5.72], [9.321, 9.288, 1.703], [2.736, 2.814, 7.525], [9.718, 7.367, 9.318], [6.934, 6.925, 8.35], [1.601, 4.747, 6.075], [6.017, 3.842, 5.11], [6.145, 1.963, 10.786], [0.763, 2.197, 9.835], [2.124, 7.775, 6.189], [2.981, 10.76, 6.289], [3.438, 3.32, 4.388], [8.019, 2.399, 6.133], [3.426, 5.916, 2.678], [10.472, 2.272, 1.784], [0.733, 6.197, 3.87], [4.309, 6.255, 5.286], [6.76, 8.644, 3.217], [8.115, 8.787, 7.108], [1.045, 2.225, 5.105], [10.592, 6.61, 6.684], [7.687, 6.258, 5.801], [4.074, 9.445, 3.783], [9.719, 10.944, 10.448], [4.537, 5.057, 7.69], [3.504, 10.08, 10.029], [10.772, 4.576, 9.51], [10.912, 5.005, 1.407], [9.26, 8.307, 4.576], [8.64, 2.243, 9.239], [2.98, 3.722, 10.581], [6.124, 6.15, 3.245], [3.921, 1.491, 9.31], [2.983, 8.587, 1.57], [2.821, 0.825, 3.753], [5.568, 9.997, 0.937], [5.001, 3.776, 2.039], [8.979, 0.309, 7.46], [8.841, 6.222, 2.424], [2.09, 8.135, 9.021], [6.936, 10.855, 5.338], [2.45, 6.387, 0.143], [8.026, 0.62, 1.784], [9.56, 0.54, 4.497], [1.098, 8.769, 3.48], [1.081, 10.868, 1.305], [0.234, 7.619, 0.519], [1.016, 10.929, 8.606], [5.08, 8.049, 9.441], [3.53, 0.922, 1.038], [4.954, 6.957, 0.78], [8.124, 5.808, 10.742], [7.462, 8.225, 0.144], [8.346, 3.507, 0.716], [6.06, 2.957, 8.015]], "Sn": [[3.403, 8.18, 10.56], [2.998, 6.061, 6.745], [7.353, 9.685, 1.622], [3.905, 5.082, 0.8], [4.829, 10.305, 5.403], [4.274, 3.431, 8.961], [3.678, 2.193, 2.556], [6.324, 8.873, 8.052], [10.059, 0.32, 1.389], [7.809, 7.023, 3.958], [0.32, 7.744, 5.13], [9.266, 7.424, 0.505], [8.849, 6.847, 7.516], [8.996, 10.023, 5.744], [2.342, 10.129, 2.736], [6.65, 1.96, 4.7], [10.008, 2.224, 5.42], [10.302, 0.997, 8.876], [7.34, 1.456, 7.921], [9.396, 4.115, 2.389], [1.016, 3.865, 7.857], [2.872, 1.763, 5.772], [5.037, 0.35, 10.517], [8.8, 4.167, 9.785], [4.762, 4.868, 3.963], [6.897, 2.34, 1.562], [6.338, 6.634, 10.29]]}}, "run_times": ["melt and quench on the learned potential PET-MAD-S 1.6 (104 atoms): 4,883 s on 16 vCPUs (Intel Xeon).", "r²SCAN response to a field in our DFT code, 4 runs (96 to 101 atoms): 27 to 35 s each on one H100."]}